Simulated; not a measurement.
{"title": "Diffusion of Bi through RuAl, by Ru vacancies", "series": ["Bi in intermetallic compounds, on a host atom's site", "Guests in RuAl, on the Ru site"], "method": "Plane-wave PAW DFT in our DFT code, in a neutral periodic cell of the ideal crystal, of fixed size, at 0 K, with no zero-point energy or spin–orbit coupling. The learned potential PET-MAD-S 1.6 proposed starting structures, and gives none of the values. r²SCAN relaxed them with quicker settings: a 2×2×2 k-mesh, a smearing of 0.2 eV, coarser grids, larger cores for a host's late metals, and plane waves that fade out around 390 eV. r²SCAN's energies are single points at those structures, on a 5×5×5 mesh (interpolated from a coarser one) with that cutoff at 450 eV and a search for lower electronic and magnetic states, and are extrapolated from a smearing of 0.1 eV to none. PBEsol, RPBE and optB86b-vdW gave single points on the coarse mesh, with spin only where r²SCAN has moments and with those structures stretched to each one's own lattice, and take r²SCAN's correction for the mesh.", "search": "The potential found 8 forms and tried 47 paths between them. r²SCAN then made 9 relaxations, screened the saddles that could matter by single points, and made 3 climbing-image elastic bands, from bent starts. No saddle's vibrations were calculated. The search allows one vacancy, within 5.4 Å of the guest, and at most one host atom on a wrong site, so it leaves out clusters of vacancies. This is diffusion through the perfect lattice, while in a real film grain boundaries are often much faster.", "definitions": "The migration barrier is the highest saddle of the lowest path found on which the guest can travel without end, over the defect's lowest form. The pair has to travel as a whole, so the vacancy must also get round the guest, or leave it and come back. A binding energy is positive where the two attract. The activation energies are the highest saddle over the lone guest on its site, with and without the cost of making the vacancy, and hold at low temperature while few guests are paired. But where a vacancy costs less than the binding energy, most guests on these sites are paired in equilibrium, so the one with equilibrium vacancies counts from the pair, and equals the migration barrier. Clusters aren't allowed for. A guest that prefers another sort of site has to pay that difference too. A removed host atom goes to a reservoir at either of two limits. Each is where the host meets that pure element (hexagonal close-packed Ru; face-centred cubic Al) or, if that comes first, where the other element's vacancies cost nothing. Each method has its own limits, which are named as in r²SCAN. These are outer bounds, which ignore antisites, the host's other compounds and any that the guest would form. A relaxation volume is by how much the defect would swell a free crystal, and directions are on the conventional cell's three axes.", "known_errors": "Against measurements, the main method's activation energies with equilibrium vacancies, taken at a pure element's chemical potential or midway between the two and not at these records' narrower limits, were 51% off on average (2.25 eV, and at worst 101% too high, for Mo in MoSi₂) for 10 cases in TiC, ZrC, NbC, NiAl, MoSi₂, TiSi₂, CoSi₂ and TiN, and 9 were too high. That misses our mark for the values. The other functionals erred alike. The cell's size and the search's limits explain a part. The rest, which wasn't tested, is probably that real samples are off stoichiometry, and diffuse by clusters of defects or along boundaries. So diffusion in a real film may be many decades faster. The barrier wasn't checked apart from the other terms. In tests, a final mesh 1.6 times as dense moved 9 barriers by 0.01 eV on average (0.4% of their size, and 0.03 eV at most), and 21 vacancies' formation energies by 0.03 eV on average (1.4% of their size, and 0.13 eV at most). Cells of twice the size moved 14 barriers by 0.09 eV on average (3.0% of their size, and 0.39 eV at most), and 12 vacancies' formation energies by 0.07 eV on average (2.3% of their size, and 0.29 eV at most). VASP in our DFT code's place moved 7 barriers by 0.01 eV on average (0.3% of their size, and 0.02 eV at most), and 4 vacancies' formation energies by 0.01 eV on average (0.3% of their size, and 0.02 eV at most). The search can miss a lower path or form. Of 53 routes that a test searched again, twice as hard and with other potentials, 4 ended with a saddle or a resting form over 0.1 eV lower, and 2 with one that much higher, by up to 23% of the barrier. Binding energies are less sure in proportion. The denser mesh moved 7 of them by 0.03 eV on average (9% of their size, and 0.06 eV at most), and the larger cells moved 10 by 0.04 eV (10%, and 0.14 eV at most).", "doubts": ["Some of these results are doubtful; see the notes after them."], "host": {"name": "RuAl", "structure": "CsCl type", "space_group": "Pm-3m (221)", "r²SCAN lattice constants, Å": [2.983, 2.983, 2.983], "r²SCAN bulk modulus, GPa": 220, "supercell": "108 sites, at least 12.66 Å from their images", "formation energy, eV per atom": {"r²SCAN": -0.71, "PBEsol": -0.63, "RPBE": -0.63, "optB86b-vdW": -0.63}, "r²SCAN mean Bader charges, e": {"Ru": -2.12, "Al": 2.12}, "r²SCAN chemical potentials, in eV from the pure elements'": {"Ru-rich": {"Ru": 0.0, "Al": -1.42}, "Al-rich": {"Ru": -1.42, "Al": 0.0}}}, "values": {"migration barrier, eV": {"r²SCAN": 2.47, "PBEsol": 2.55, "RPBE": 2.29, "optB86b-vdW": 2.37}, "vacancy's formation energy, eV": {"against pure Ru": {"r²SCAN": 1.78, "PBEsol": 1.76, "RPBE": 1.62, "optB86b-vdW": 1.69}, "Ru-rich": {"r²SCAN": 1.78, "PBEsol": 1.76, "RPBE": 1.62, "optB86b-vdW": 1.69}, "Al-rich": {"r²SCAN": 0.35, "PBEsol": 0.51, "RPBE": 0.35, "optB86b-vdW": 0.44}}, "activation energy with equilibrium vacancies, eV": {"Ru-rich": {"r²SCAN": 3.92, "PBEsol": 4.02, "RPBE": 3.61, "optB86b-vdW": 3.79}, "Al-rich": {"r²SCAN": 2.49, "PBEsol": 2.77, "RPBE": 2.34, "optB86b-vdW": 2.53}}, "binding energy of the lowest pair, eV": {"r²SCAN": 0.33, "PBEsol": 0.29, "RPBE": 0.29, "optB86b-vdW": 0.28}, "activation energy at a fixed concentration of vacancies, eV": {"r²SCAN": 2.14, "PBEsol": 2.26, "RPBE": 2.0, "optB86b-vdW": 2.09}, "r²SCAN binding energy of a pair 5.17 Å apart, eV": 0.22, "the path's highest hop that moves the guest": {"in which": "the guest moves 3.12 Å", "its top over the lowest pair, eV": {"r²SCAN": 1.93, "PBEsol": 1.86, "RPBE": 1.64, "optB86b-vdW": 1.72}}, "directions": "That barrier is for travel in all three dimensions.", "agreement": "r²SCAN, PBEsol, RPBE and optB86b-vdW put the migration barrier from 2.29 to 2.55 eV, a spread of 11% of r²SCAN's value."}, "rates": {"about": "Each is log₁₀ of a rate in s⁻¹, as ν exp(−E/kT) with that functional's energy. ν is 3.7 THz, the frequency in a sine-shaped well of the limiting hop's r²SCAN height, length and mass. That leaves out the entropy and the number of equivalent hops, which can add two or more decades, and an error of 0.1 eV is 0.75 decades at 400 °C.", "one pair's passages over the highest saddle": {"100 °C": {"r²SCAN": -20.8, "PBEsol": -21.8, "RPBE": -18.3, "optB86b-vdW": -19.5}, "400 °C": {"r²SCAN": -5.9, "PBEsol": -6.5, "RPBE": -4.5, "optB86b-vdW": -5.2}, "800 °C": {"r²SCAN": 1.0, "PBEsol": 0.6, "RPBE": 1.8, "optB86b-vdW": 1.4}}}, "the lowest form, in r²SCAN": {"form": "The guest is on a site of Ru, 0.07 Å from its centre. Empty site: Ru (3.1 Å from the guest).", "guest's nearest atoms' distances, Å": {"Al": [2.8, 2.8, 2.8, 2.8, 2.85, 2.85, 2.85, 2.85], "Ru": [2.84, 2.89, 2.89, 2.89, 2.89]}, "guest's Bader charge, e": -0.63, "guest's Bader volume, Å³": 23.4, "guest's moment, μB": 0.0, "relaxation volume, Å³": 11.9, "atoms around the guest (x y z from it, Å)": "Al -1.64 -1.64 -1.57; Al 1.64 -1.64 -1.57; Al 1.64 1.64 -1.58; Al -1.64 1.64 -1.58; Ru 0.00 0.00 -2.84; Al -1.64 -1.64 1.67; Al -1.64 1.64 1.67; Al 1.64 1.64 1.67; Al 1.64 -1.64 1.67; Ru 0.00 2.89 0.08; Ru -2.89 0.00 0.08; Ru 2.89 0.00 0.08; Ru 0.00 -2.89 0.08"}, "the highest saddle, in r²SCAN": {"on a hop in which": "an atom of Ru moves 2.94 Å", "that atom's nearest atoms' distances, Å": {"Al": [2.38, 2.38, 2.39, 2.4]}, "guest's nearest atoms' distances, Å": {"Al": [2.81, 2.81, 2.82, 2.82, 2.82, 2.82, 2.83, 2.83], "Ru": [2.86, 2.88, 2.9, 2.94, 2.94, 3.32]}, "guest's Bader charge, e": -0.55, "guest's Bader volume, Å³": 22.7, "guest's moment, μB": 0.0, "relaxation volume, Å³": 15.2, "atoms around the guest (x y z from it, Å)": "Al -1.61 -1.80 1.43; Al -1.61 1.80 1.44; Al -1.62 1.65 -1.62; Al -1.62 -1.65 -1.62; Al 1.63 1.64 1.62; Al 1.63 -1.64 1.62; Al 1.65 1.61 -1.65; Al 1.65 -1.61 -1.65; Ru -2.86 0.00 0.05; Ru 2.88 0.00 0.02; Ru -0.01 0.00 -2.90; Ru 0.04 2.94 -0.03; Ru 0.04 -2.94 -0.03; Ru -1.42 0.00 3.00"}, "path": {"about": "Energies here are r²SCAN's with the quicker settings, over form A, which is the lowest with the final ones. These hops can be repeated without end, and each round advances the guest by 2.11 Å along [1 0 -1] on average.", "forms": {"A": {"energy, eV": 0.0, "form": "The guest is on a site of Ru, 0.07 Å from its centre. Empty site: Ru (3.1 Å from the guest)."}, "B": {"energy, eV": 0.27, "form": "The guest is on a site of Ru, 0.0 Å from its centre. Empty site: Ru (4.2 Å from the guest)."}}, "hops": [{"from": "A", "to": "B", "in which": "an atom of Ru moves 2.94 Å", "top, eV": 2.41}, {"from": "B", "to": "A", "in which": "an atom of Ru moves 2.94 Å", "top, eV": 2.41}, {"from": "A", "to": "A", "in which": "the guest moves 3.12 Å", "top, eV": 1.89}]}, "notes_on_the_results": {"doubts": ["In r²SCAN the guest and a vacancy on the Ru sites still attract by 0.22 eV when 5.17 Å apart. If that comes from the cell's size, that site's solution, binding and activation energies are off by up to as much.", "A host atom's hop limits the path, and atoms can take wrong sites well under its top. Cycles with two host atoms on wrong sites weren't tried, so the barrier is an upper bound."]}, "run_times": ["r²SCAN relaxation of the perfect supercell, in our DFT code (108 atoms): 33 s on 16 vCPUs (AMD EPYC).", "r²SCAN single points at the full cutoff, on the fine mesh with a search for lower electronic states, and on the coarse mesh, in our DFT code, 2 runs (107 to 108 atoms): 848 to 963 s each on 16 vCPUs (AMD EPYC).", "single points in PBEsol, RPBE, optB86b-vdW, in our DFT code, 2 runs (107 to 108 atoms): 70 to 76 s each on 8 vCPUs (AMD EPYC).", "relaxations of a reference crystal or molecule in each functional, in our DFT code, 8 runs (1 to 6 atoms): 5 to 60 s each on 8 vCPUs (AMD EPYC).", "a search for forms and paths with the learned potential PET-MAD-S 1.6, which only proposes structures (107 atoms): 531 s on 8 vCPUs (AMD EPYC).", "a stretch of the search for the lowest path, which is many r²SCAN relaxations and elastic bands, in our DFT code (107 atoms): 61 s on one H100.", "r²SCAN single points at the full cutoff, on the fine mesh with a search for lower electronic states, and on the coarse mesh, in our DFT code, 5 runs (107 to 108 atoms): 43 to 51 s each on one H100.", "single points in PBEsol, RPBE, optB86b-vdW, in our DFT code, 2 runs (107 to 108 atoms): 14 to 25 s each on one H100.", "a search for single sites' forms with the learned potential PET-MAD-S 1.6, which only proposes structures, 2 runs (107 to 108 atoms): 52 to 161 s each on 4 vCPUs (AMD EPYC).", "r²SCAN relaxations of one site, in our DFT code, 2 runs (107 to 108 atoms): 36 to 70 s each on 8 vCPUs (AMD EPYC)."]}